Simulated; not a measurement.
{"material": "amorphous Nb₀.₉Zr₀.₁O₂.₄₅ on monolayer WSe₂", "family": "amorphous insulators on monolayer channels", "design": {"channel": "WSe2", "host": "Nb", "guest": "Zr", "share": 0.1, "nitrogen": 0}, "what": "one periodic stack of amorphous Nb₀.₉Zr₀.₁O₂.₄₅ and monolayer WSe₂, with two interfaces", "formula": "Nb30W12Zr3H8O85Se24", "method": "A stack is periodic, with one perfect trigonal prismatic sheet of 12 formula units between the two faces of a film of the insulator. The film was melted and quenched alone by the learned potential PET-MAD, with every mass set to 25 u, and four hydrogens on each face, which extra anions balance (two H₂O in an oxide). Restraints kept it within 21 Å, the anions apart, and each hydrogen on an anion near its face. That potential, with D3's dispersion, laid the sheet on the film and set the stack's height. Then r²SCAN+rVV10 relaxed its atoms for up to about eight steps at Γ, and r²SCAN at one other k-point lined up the sheet and the film's middle by the potentials at their atoms. The insulator's edges are medians over 6 cells of the glass alone, which PET-MAD quenched and r²SCAN relaxed. They are from PBE0 with 1/ε∞ of exact exchange, in one snapshot of PET-MAD's zero-point and 300 K vibrations. The sheet is cut from the 2H crystal, as r²SCAN+rVV10 relaxes that. Its edges are the free sheet's in HSE06, each moved as spin–orbit coupling moves r²SCAN's. The code is our DFT code, but for the crystal, the spin–orbit shifts and the glass's ε∞, which are VASP's.", "check_against_measurements": {"summary": "This method failed its check, against 20 barriers for holes by photoemission on MoS₂ and WS₂ of one or more layers. A change of insulator was 1.31 eV off (root mean square), where 0.5 was allowed and predicting no change gives 1.28. The values were 1.0 eV off, and the worst, one each of TiO₂ and ZnO, 2.5 eV. Three changes of channel on silica were 0.95 eV off, against 0.57. Six conduction edges by internal photoemission were from 0.4 eV too low to 1.4 eV too high. These figures are from before hydrogen was tethered to the anions in the melt. The channel's gap, which the barrier for electrons subtracts, is unchecked, as are the density, the permittivity and the bonds.", "properties": {}}, "caveats": ["The barriers rest on the dipoles of the film's faces, which the potential and the assumed amount of hydrogen set, and the standard errors leave that out. The potential feels no long-range field, and nothing keeps a film unpolarised. So a stack's barriers are for the film's middle, between faces whose own can differ by 2 eV. An insulator that is grown on a sheet may meet it quite differently, and its screening of the sheet's gap isn't included.", "A stack has a gap if r²SCAN gives it over 0.3 eV at its one k-point. The others are averaged in, and the mean is unsound if they are the majority.", "By our own rule, a cell is partly crystallised if its cations' strongest Bragg peak is over half a perfect crystal's. Glassy ones have 0.15 to 0.4 of it, and some lie between.", "The hybrid's gaps of these glasses can miss those of real films by about 2 eV either way. Silica's is 9.9 eV against a measured 8.9 (Afanas'ev and Stesmans, 2000).", "The quick quench leaves defects in some films, such as molecules of water, or silicon with under four anions."], "this_stack": {"electron_barrier_ev": -0.759, "hole_barrier_ev": 4.378, "r2scan_gap_at_one_k_point_ev": 0.53}, "mean_of_all_stacks": {"electron_barrier_ev": -0.412, "hole_barrier_ev": 4.029, "percent_with_a_gap": 100.0}, "partly_crystallised": false, "strongest_bragg_peak_of_the_cations": 0.263, "closest_pair_across_without_hydrogen": {"atoms": "Se–O", "angstrom": 2.96}, "hydrogens_on_no_anion": 0, "oxygens_with_two_or_more_hydrogens": 2, "quench_ps": 14.7, "structure_from_learned_potential": {"lattice_angstrom": [[11.424, 0.0, 0.0], [-5.712, 9.894, 0.0], [0.0, 0.0, 24.621]], "sites_fractional": [["W", 0.1645, 0.6657, 0.0634], ["Se", 0.8323, 0.3333, 0.9947], ["Se", 0.8305, 0.3319, 0.1298], ["W", 0.3305, 0.9988, 0.0635], ["Se", 0.9993, 0.6663, 0.9957], ["Se", 0.9975, 0.665, 0.1308], ["W", 0.1641, 0.1653, 0.0627], ["Se", 0.8319, 0.8318, 0.995], ["Se", 0.83, 0.8319, 0.1304], ["W", 0.3307, 0.4982, 0.0626], ["Se", 0.9978, 0.1652, 0.995], ["Se", 0.9974, 0.1649, 0.1303], ["W", 0.4983, 0.8325, 0.0625], ["Se", 0.1639, 0.4989, 0.9957], ["Se", 0.1642, 0.4981, 0.1304], ["W", 0.498, 0.3328, 0.0622], ["Se", 0.1639, 0.9972, 0.9963], ["Se", 0.1638, 0.9996, 0.1305], ["W", 0.6642, 0.6656, 0.0624], ["Se", 0.3308, 0.3317, 0.9949], ["Se", 0.3315, 0.3319, 0.13], ["W", 0.8306, 0.9984, 0.0624], ["Se", 0.4968, 0.665, 0.9949], ["Se", 0.4975, 0.6653, 0.1299], ["W", 0.6653, 0.1655, 0.0618], ["Se", 0.3309, 0.8339, 0.9966], ["Se", 0.3322, 0.8323, 0.1306], ["W", 0.8318, 0.4995, 0.0626], ["Se", 0.4968, 0.1648, 0.995], ["Se", 0.4988, 0.1658, 0.1288], ["W", 0.9973, 0.8315, 0.0635], ["Se", 0.6654, 0.4995, 0.9947], ["Se", 0.6644, 0.499, 0.1297], ["W", 0.9973, 0.3315, 0.0628], ["Se", 0.6642, 0.9981, 0.9943], ["Se", 0.6644, 0.9993, 0.1299], ["O", 0.1099, 0.5143, 0.5992], ["O", 0.6579, 0.3161, 0.3386], ["O", 0.8573, 0.5378, 0.6323], ["O", 0.3109, 0.252, 0.2821], ["O", 0.1894, 0.812, 0.4], ["Nb", 0.9395, 0.9611, 0.4498], ["Zr", 0.6245, 0.6006, 0.3738], ["Nb", 0.8266, 0.457, 0.3133], ["O", 0.3826, 0.2627, 0.3864], ["O", 0.0294, 0.6066, 0.7074], ["O", 0.6502, 0.5152, 0.4428], ["Nb", 0.3662, 0.2221, 0.7316], ["O", 0.0052, 0.8536, 0.3059], ["O", 0.3001, 0.4101, 0.4662], ["O", 0.9914, 0.0795, 0.6568], ["Nb", 0.1779, 0.4205, 0.635], ["O", 0.4753, 0.939, 0.5408], ["O", 0.8847, 0.633, 0.8725], ["Nb", 0.0505, 0.7688, 0.7222], ["O", 0.2331, 0.4793, 0.2881], ["O", 0.8402, 0.3745, 0.7245], ["O", 0.0669, 0.8585, 0.6569], ["O", 0.1688, 0.2765, 0.3728], ["Nb", 0.7851, 0.1975, 0.5565], ["O", 0.3015, 0.8193, 0.6214], ["O", 0.2105, 0.5428, 0.7112], ["O", 0.1762, 0.2958, 0.5827], ["O", 0.0088, 0.2968, 0.786], ["O", 0.0738, 0.1357, 0.4698], ["O", 0.7984, 0.6019, 0.3406], ["O", 0.4275, 0.7943, 0.4182], ["O", 0.2309, 0.645, 0.4866], ["O", 0.5536, 0.3711, 0.7375], ["O", 0.8112, 0.831, 0.6248], ["Zr", 0.9882, 0.129, 0.7425], ["Nb", 0.9423, 0.9949, 0.5941], ["O", 0.2363, 0.9116, 0.5073], ["O", 0.9037, 0.8561, 0.5123], ["O", 0.8529, 0.0741, 0.553], ["Nb", 0.3813, 0.5672, 0.739], ["Nb", 0.2603, 0.738, 0.8361], ["Nb", 0.3847, 0.9241, 0.3689], ["O", 0.6329, 0.1925, 0.5194], ["Nb", 0.4313, 0.9829, 0.7499], ["O", 0.3459, 0.3982, 0.7539], ["O", 0.9629, 0.6596, 0.4504], ["O", 0.8257, 0.7633, 0.4131], ["O", 0.0146, 0.8405, 0.7868], ["O", 0.9659, 0.3931, 0.3226], ["O", 0.6496, 0.0772, 0.6209], ["O", 0.6501, 0.7794, 0.3386], ["O", 0.8076, 0.5145, 0.5278], ["O", 0.52, 0.4505, 0.3169], ["O", 0.3528, 0.639, 0.8002], ["O", 0.803, 0.4502, 0.2437], ["O", 0.5715, 0.9808, 0.3546], ["O", 0.5386, 0.259, 0.2405], ["O", 0.55, 0.7715, 0.6123], ["O", 0.822, 0.6571, 0.7202], ["Nb", 0.4899, 0.8927, 0.6173], ["Nb", 0.3707, 0.6085, 0.4506], ["O", 0.5715, 0.6944, 0.7275], ["O", 0.056, 0.3111, 0.6873], ["O", 0.1712, 0.1253, 0.7517], ["O", 0.37, 0.5262, 0.6466], ["O", 0.81, 0.1145, 0.7143], ["Nb", 0.2591, 0.2448, 0.4413], ["O", 0.4884, 0.9024, 0.6973], ["O", 0.3428, 0.1897, 0.4974], ["Nb", 0.3075, 0.3857, 0.3275], ["O", 0.4181, 0.6134, 0.5268], ["O", 0.023, 0.6243, 0.3308], ["Zr", 0.1868, 0.8884, 0.592], ["Nb", 0.4444, 0.074, 0.5094], ["O", 0.2754, 0.6904, 0.9005], ["Nb", 0.1445, 0.7399, 0.4747], ["Nb", 0.9385, 0.5056, 0.5768], ["O", 0.0608, 0.6981, 0.5536], ["O", 0.0879, 0.5732, 0.8082], ["O", 0.4469, 0.3997, 0.5676], ["O", 0.3551, 0.1051, 0.7964], ["Nb", 0.6232, 0.8687, 0.3935], ["Nb", 0.9846, 0.7688, 0.366], ["O", 0.4136, 0.5375, 0.3794], ["O", 0.1891, 0.1106, 0.8832], ["O", 0.3184, 0.2496, 0.6571], ["O", 0.4331, 0.901, 0.8153], ["Nb", 0.7257, 0.2009, 0.6902], ["O", 0.379, 0.0853, 0.6963], ["O", 0.8526, 0.3082, 0.6182], ["O", 0.5744, 0.7078, 0.4409], ["O", 0.6029, 0.1466, 0.7482], ["Nb", 0.6902, 0.4609, 0.6831], ["O", 0.9092, 0.3539, 0.5222], ["Nb", 0.5147, 0.5887, 0.5824], ["O", 0.6242, 0.5611, 0.648], ["Nb", 0.1712, 0.5838, 0.3294], ["O", 0.2011, 0.5483, 0.3963], ["O", 0.7924, 0.9899, 0.426], ["O", 0.3088, 0.7623, 0.3188], ["O", 0.671, 0.6505, 0.5413], ["O", 0.1985, 0.8723, 0.8545], ["O", 0.8446, 0.9133, 0.7342], ["O", 0.6339, 0.3014, 0.6497], ["Nb", 0.1649, 0.0016, 0.8209], ["Nb", 0.7846, 0.6365, 0.487], ["Nb", 0.4701, 0.2507, 0.3105], ["O", 0.1221, 0.0354, 0.5744], ["O", 0.233, 0.8433, 0.7462], ["O", 0.9863, 0.0405, 0.8209], ["Nb", 0.0328, 0.4505, 0.7498], ["O", 0.183, 0.8496, 0.2306], ["Nb", 0.7439, 0.761, 0.6969], ["O", 0.3653, 0.0858, 0.5835], ["O", 0.432, 0.0353, 0.4349], ["O", 0.0657, 0.9478, 0.4069], ["Nb", 0.3034, 0.2256, 0.5829], ["O", 0.3828, 0.0547, 0.3235], ["H", 0.6341, 0.3181, 0.2313], ["H", 0.1144, 0.8551, 0.2521], ["H", 0.9522, 0.3032, 0.3192], ["H", 0.2665, 0.914, 0.2477], ["H", 0.1187, 0.1331, 0.8877], ["H", 0.9062, 0.9523, 0.8212], ["H", 0.9256, 0.5787, 0.8654], ["H", 0.9216, 0.7009, 0.8442]]}, "structure_after_r2scan": {"lattice_angstrom": [[11.424, 0.0, 0.0], [-5.712, 9.894, 0.0], [0.0, 0.0, 24.621]], "sites_fractional": [["W", 0.1746, 0.6222, 0.0625], ["Se", 0.8414, 0.2886, 0.9944], ["Se", 0.8409, 0.2892, 0.1303], ["W", 0.3412, 0.9551, 0.0629], ["Se", 0.0084, 0.6225, 0.9943], ["Se", 0.0068, 0.6208, 0.13], ["W", 0.1753, 0.1222, 0.0625], ["Se", 0.8418, 0.7891, 0.9943], ["Se", 0.8407, 0.7879, 0.1305], ["W", 0.3409, 0.455, 0.0625], ["Se", 0.0075, 0.1223, 0.9954], ["Se", 0.0082, 0.1223, 0.1302], ["W", 0.5083, 0.7889, 0.0629], ["Se", 0.1747, 0.4557, 0.9946], ["Se", 0.1746, 0.4556, 0.1305], ["W", 0.5074, 0.2883, 0.062], ["Se", 0.1748, 0.9545, 0.995], ["Se", 0.1742, 0.9556, 0.1305], ["W", 0.6746, 0.6226, 0.062], ["Se", 0.3409, 0.2888, 0.9944], ["Se", 0.3417, 0.2886, 0.1304], ["W", 0.8408, 0.9546, 0.0627], ["Se", 0.5072, 0.6222, 0.9946], ["Se", 0.5081, 0.6216, 0.1304], ["W", 0.675, 0.1219, 0.0623], ["Se", 0.3425, 0.7897, 0.9954], ["Se", 0.3414, 0.7884, 0.1307], ["W", 0.8412, 0.4554, 0.0619], ["Se", 0.5074, 0.1211, 0.9944], ["Se", 0.5084, 0.1218, 0.1298], ["W", 0.0075, 0.7883, 0.0626], ["Se", 0.6742, 0.4555, 0.994], ["Se", 0.6743, 0.4557, 0.1291], ["W", 0.008, 0.2896, 0.0626], ["Se", 0.6745, 0.9547, 0.9947], ["Se", 0.675, 0.9558, 0.1306], ["O", 0.1141, 0.5227, 0.5949], ["O", 0.6674, 0.3433, 0.3384], ["O", 0.817, 0.5375, 0.6253], ["O", 0.3176, 0.2748, 0.2859], ["O", 0.2021, 0.8361, 0.4045], ["Nb", 0.9458, 0.9807, 0.4537], ["Zr", 0.6355, 0.6248, 0.3754], ["Nb", 0.8371, 0.4833, 0.3122], ["O", 0.3931, 0.2865, 0.3898], ["O", 0.0188, 0.5991, 0.6815], ["O", 0.6579, 0.5356, 0.4439], ["Nb", 0.3517, 0.2342, 0.7336], ["O", 0.0298, 0.8724, 0.3077], ["O", 0.3057, 0.4307, 0.4685], ["O", 0.9898, 0.0885, 0.6606], ["Nb", 0.1731, 0.4282, 0.6335], ["O", 0.4759, 0.9528, 0.542], ["O", 0.835, 0.6372, 0.8566], ["Nb", 0.048, 0.7538, 0.7193], ["O", 0.2482, 0.5053, 0.2878], ["O", 0.8121, 0.3847, 0.7217], ["O", 0.0639, 0.8588, 0.6593], ["O", 0.1791, 0.3013, 0.3759], ["Nb", 0.7938, 0.2175, 0.5576], ["O", 0.3076, 0.8322, 0.6264], ["O", 0.1991, 0.5437, 0.7068], ["O", 0.17, 0.2987, 0.5818], ["O", 0.9949, 0.3128, 0.7811], ["O", 0.0826, 0.154, 0.4727], ["O", 0.8081, 0.6284, 0.3414], ["O", 0.4378, 0.8169, 0.4208], ["O", 0.2345, 0.6574, 0.4845], ["O", 0.54, 0.3769, 0.7399], ["O", 0.8117, 0.8408, 0.628], ["Zr", 0.9724, 0.1354, 0.7432], ["Nb", 0.9422, 0.0048, 0.5973], ["O", 0.244, 0.9288, 0.5116], ["O", 0.9074, 0.8733, 0.5159], ["O", 0.8634, 0.0928, 0.5559], ["Nb", 0.3711, 0.5762, 0.7367], ["Nb", 0.232, 0.7376, 0.8299], ["Nb", 0.3943, 0.9459, 0.3703], ["O", 0.636, 0.2081, 0.5214], ["Nb", 0.4201, 0.0044, 0.7562], ["O", 0.3332, 0.4074, 0.7538], ["O", 0.973, 0.6888, 0.4535], ["O", 0.8327, 0.7852, 0.416], ["O", 0.0129, 0.8525, 0.776], ["O", 0.9826, 0.4249, 0.311], ["O", 0.6569, 0.0907, 0.6162], ["O", 0.6563, 0.8026, 0.3414], ["O", 0.823, 0.5345, 0.5257], ["O", 0.5264, 0.4731, 0.3188], ["O", 0.3314, 0.6473, 0.7953], ["O", 0.8118, 0.4855, 0.2438], ["O", 0.583, 0.0081, 0.3594], ["O", 0.5408, 0.2756, 0.242], ["O", 0.5519, 0.7845, 0.6166], ["O", 0.818, 0.6571, 0.7205], ["Nb", 0.4934, 0.9086, 0.6156], ["Nb", 0.3818, 0.63, 0.4527], ["O", 0.5631, 0.7026, 0.7284], ["O", 0.0352, 0.3188, 0.6812], ["O", 0.1594, 0.1429, 0.7553], ["O", 0.3664, 0.5375, 0.6465], ["O", 0.8001, 0.1331, 0.7146], ["Nb", 0.266, 0.2673, 0.4419], ["O", 0.5143, 0.9745, 0.6931], ["O", 0.3487, 0.2073, 0.5002], ["Nb", 0.3167, 0.4106, 0.3287], ["O", 0.4275, 0.6329, 0.5285], ["O", 0.0267, 0.6387, 0.3416], ["Zr", 0.1929, 0.9027, 0.5965], ["Nb", 0.4478, 0.097, 0.5112], ["O", 0.2092, 0.6617, 0.8914], ["Nb", 0.1518, 0.7586, 0.4777], ["Nb", 0.9376, 0.522, 0.5831], ["O", 0.0677, 0.7145, 0.5577], ["O", 0.0585, 0.6001, 0.7874], ["O", 0.4458, 0.4143, 0.5698], ["O", 0.3386, 0.1082, 0.7976], ["Nb", 0.6323, 0.8923, 0.3969], ["Nb", 0.9943, 0.7903, 0.369], ["O", 0.4252, 0.5569, 0.3835], ["O", 0.1591, 0.0962, 0.8849], ["O", 0.3106, 0.2644, 0.6587], ["O", 0.4144, 0.9046, 0.8161], ["Nb", 0.6848, 0.1837, 0.6905], ["O", 0.3613, 0.0955, 0.6984], ["O", 0.8451, 0.3256, 0.62], ["O", 0.5855, 0.7315, 0.444], ["O", 0.592, 0.1641, 0.7581], ["Nb", 0.6812, 0.4591, 0.6867], ["O", 0.9153, 0.3771, 0.5257], ["Nb", 0.5203, 0.603, 0.5865], ["O", 0.6156, 0.57, 0.6529], ["Nb", 0.1815, 0.6128, 0.3246], ["O", 0.2175, 0.5763, 0.39], ["O", 0.8009, 0.0113, 0.4304], ["O", 0.3271, 0.7942, 0.3209], ["O", 0.6768, 0.6613, 0.5453], ["O", 0.1748, 0.871, 0.8492], ["O", 0.8275, 0.9217, 0.7332], ["O", 0.6117, 0.296, 0.6523], ["Nb", 0.1417, 0.0044, 0.8196], ["Nb", 0.7911, 0.655, 0.4892], ["Nb", 0.4812, 0.2751, 0.3118], ["O", 0.1232, 0.0446, 0.579], ["O", 0.2331, 0.8404, 0.7396], ["O", 0.9644, 0.038, 0.8193], ["Nb", 0.005, 0.4506, 0.739], ["O", 0.1587, 0.7734, 0.2404], ["Nb", 0.7372, 0.7621, 0.699], ["O", 0.3684, 0.1022, 0.5872], ["O", 0.4383, 0.0553, 0.4386], ["O", 0.0718, 0.969, 0.4094], ["Nb", 0.3022, 0.238, 0.5843], ["O", 0.393, 0.0806, 0.328], ["H", 0.6223, 0.3335, 0.2209], ["H", 0.1039, 0.8103, 0.2542], ["H", 0.9762, 0.3499, 0.2906], ["H", 0.2479, 0.8514, 0.2374], ["H", 0.0917, 0.1127, 0.9016], ["H", 0.8814, 0.9521, 0.8217], ["H", 0.8727, 0.5866, 0.8728], ["H", 0.904, 0.6978, 0.8315]]}, "definitions": "The barrier for holes is the channel's valence edge less the insulator's, and that for electrons is the insulator's conduction edge less the channel's. By our own rule, the glass's valence edge passes over one filled level for every 20 anions, which in oxides usually puts it 0.2 to 0.7 eV under the highest, and with nitrogen can put it further. Its conduction edge passes over up to as many empty levels that are spread over fewer than ten atoms.", "run_times": ["r²SCAN and HSE06 on the channel in our DFT code, 2 runs (3 to 12 atoms): 24 to 45 s each on 16 vCPUs (AMD EPYC, Intel Xeon).", "melt, quench and vibrations of the glass with PET-MAD, 6 runs (100 atoms): 1,898 to 2,114 s each on 4 vCPUs (AMD EPYC).", "r²SCAN relaxation of the glass in our DFT code, 6 runs (100 atoms): 199 to 458 s each on 16 vCPUs (AMD EPYC).", "levels of the glass in our DFT code, once with HSE06 and twice with dielectric-dependent PBE0, 6 runs (100 atoms): 321 to 491 s each on 16 vCPUs (AMD EPYC, Intel Xeon).", "melt and quench of the film with PET-MAD, 16 runs (126 atoms): 1,323 to 2,198 s each on 4 vCPUs (AMD EPYC, Intel Xeon).", "relaxation of the sheet on the film with PET-MAD and D3, 16 runs (162 atoms): 362 to 617 s each on 4 vCPUs (AMD EPYC).", "r²SCAN+rVV10 relaxation of the stack in our DFT code, 16 runs (162 atoms): 83 to 494 s each on 16 vCPUs (AMD EPYC, Intel Xeon)."]}